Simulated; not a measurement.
{"material": "amorphous Ga₂Zr₂O₇ on InGaAs₂", "family": "amorphous insulators on silicon, germanium and other cubic channels", "design": {"channel": "InGaAs2", "host": "Ga", "guest": "Zr", "share": 0.5, "nitrogen": 0}, "what": "one cell of amorphous Ga₂Zr₂O₇", "formula": "Ga20Zr20O70", "method": "Quenched from the melt with the learned potential PET-MAD, which also gave the vibrations, and relaxed with its cell in r²SCAN (our DFT code). The gap with vibrations is from one snapshot, so its difference from the gap at rest is noisy. A gap is at Γ. It passes over one filled level for every 20 anions, and up to as many empty ones that are spread over fewer than ten atoms. The optical permittivity is from r²SCAN in VASP.", "check_against_measurements": {"summary": "This method failed its check, against internal photoemission from one group on 12 channels and photoemission from seven groups on silicon. Between channels, a change in the insulator's conduction edge over the channel's valence edge was 0.68 eV off (root mean square), where 0.5 was allowed and predicting no change gives 0.70. A change of insulator was 0.69 eV off for electrons, against 0.64, and 0.87 for holes, against 0.92. Without silica, both were about twice as far off as predicting no change. Against internal photoemission, the conduction edges of insulators other than silica lay 0.5 eV too low on silicon, on average, and 0.5 eV too high on germanium. Barriers for holes were 0.7 eV too high on average, and Al₂O₃'s and HfO₂'s on silicon 0.9 to 2.3 eV too high. Nine of the alloy channels weren't compared, SiGe among them. The channel's gap, which the barrier for electrons subtracts, is unchecked, as are the density, the permittivity and the bonds.", "properties": {}}, "caveats": ["By our own rule, a cell is partly crystallised if its cations' strongest Bragg peak is over half a perfect crystal's. Glassy ones have 0.15 to 0.4 of it, and some lie between.", "The hybrid's gaps of these glasses can miss those of real films by about 2 eV either way. Silica's is 9.9 eV against a measured 8.9 (Afanas'ev and Stesmans, 2000)."], "quench_ps": 14.1, "partly_crystallised": false, "density_g_cm3": 4.943, "optical_permittivity_zz": 3.713, "gap_ev": {"r2scan": 3.851, "hse06": 4.972, "dielectric_dependent_pbe0": 5.912, "dielectric_dependent_pbe0_with_vibrations": 5.657}, "cations": {"Ga": {"anions_around": 4.45, "median_bond_angstrom": 1.886}, "Zr": {"anions_around": 6.25, "median_bond_angstrom": 2.117}}, "largest_force_left_ev_angstrom": 0.041, "structure_from_learned_potential": {"lattice_angstrom": [[11.351, 0.0, 0.0], [0.0, 11.351, 0.0], [0.0, 0.0, 11.351]], "sites_fractional": [["O", 0.4251, 0.3182, 0.4146], ["O", 0.3741, 0.156, 0.9847], ["O", 0.1432, 0.7365, 0.1035], ["O", 0.2338, 0.986, 0.1719], ["O", 0.3637, 0.2735, 0.7246], ["Ga", 0.6918, 0.441, 0.2301], ["O", 0.3653, 0.1816, 0.1998], ["O", 0.7894, 0.8108, 0.7365], ["O", 0.8198, 0.1405, 0.7056], ["Zr", 0.8916, 0.6639, 0.3626], ["O", 0.7641, 0.3803, 0.8379], ["Ga", 0.3806, 0.6262, 0.6044], ["O", 0.1004, 0.1784, 0.0562], ["O", 0.9996, 0.2159, 0.3861], ["Ga", 0.1809, 0.6993, 0.2561], ["O", 0.7466, 0.2119, 0.4717], ["Ga", 0.694, 0.9022, 0.977], ["Zr", 0.055, 0.3434, 0.9739], ["Ga", 0.0103, 0.6089, 0.0456], ["Zr", 0.6916, 0.905, 0.3256], ["Ga", 0.9347, 0.448, 0.6873], ["O", 0.8224, 0.7991, 0.9783], ["O", 0.7435, 0.5801, 0.2986], ["Ga", 0.8653, 0.8282, 0.1371], ["O", 0.4918, 0.1483, 0.5539], ["O", 0.6026, 0.0539, 0.3632], ["O", 0.3627, 0.0189, 0.7593], ["O", 0.0279, 0.3839, 0.8042], ["O", 0.5539, 0.8518, 0.9193], ["O", 0.7375, 0.7202, 0.47], ["O", 0.8637, 0.8407, 0.3077], ["Ga", 0.1313, 0.8935, 0.0849], ["O", 0.9505, 0.7609, 0.5179], ["O", 0.8128, 0.0636, 0.274], ["O", 0.7128, 0.5985, 0.8885], ["O", 0.2338, 0.9457, 0.5836], ["Zr", 0.9743, 0.0664, 0.9594], ["Zr", 0.4387, 0.7309, 0.8691], ["Zr", 0.4456, 0.1494, 0.3576], ["O", 0.9141, 0.3191, 0.5953], ["Zr", 0.7403, 0.199, 0.8543], ["O", 0.1352, 0.4992, 0.0493], ["O", 0.216, 0.3261, 0.9048], ["O", 0.1379, 0.2589, 0.6145], ["O", 0.4264, 0.7858, 0.5653], ["Zr", 0.4541, 0.162, 0.8247], ["O", 0.0786, 0.5203, 0.6361], ["Ga", 0.9848, 0.1758, 0.6583], ["Zr", 0.6585, 0.5043, 0.7307], ["O", 0.5802, 0.2306, 0.9449], ["O", 0.5929, 0.9362, 0.593], ["O", 0.3413, 0.4644, 0.6103], ["O", 0.9059, 0.2281, 0.9484], ["Zr", 0.9411, 0.0332, 0.3985], ["Ga", 0.2522, 0.1295, 0.0901], ["O", 0.3783, 0.4083, 0.1322], ["Zr", 0.2117, 0.3836, 0.7396], ["Zr", 0.6822, 0.0883, 0.5911], ["Ga", 0.2355, 0.9856, 0.3389], ["O", 0.2837, 0.585, 0.223], ["O", 0.9949, 0.6571, 0.882], ["O", 0.0747, 0.8333, 0.7023], ["Zr", 0.1413, 0.6684, 0.7619], ["Zr", 0.4885, 0.2753, 0.0912], ["O", 0.555, 0.7778, 0.3333], ["Zr", 0.4691, 0.3418, 0.5907], ["O", 0.0859, 0.656, 0.3804], ["O", 0.4963, 0.6219, 0.7368], ["O", 0.195, 0.4076, 0.4029], ["Zr", 0.1211, 0.8175, 0.5205], ["Ga", 0.4108, 0.7917, 0.4014], ["O", 0.6523, 0.4145, 0.0783], ["O", 0.5894, 0.4989, 0.5539], ["Ga", 0.7656, 0.4675, 0.9752], ["O", 0.7913, 0.9608, 0.494], ["O", 1.0, 0.0501, 0.5585], ["O", 0.3944, 0.9706, 0.4022], ["Ga", 0.8101, 0.8176, 0.5831], ["Ga", 0.0925, 0.5141, 0.4719], ["Zr", 0.1822, 0.9607, 0.763], ["Ga", 0.7153, 0.1841, 0.3102], ["Ga", 0.1484, 0.2505, 0.4515], ["Ga", 0.2929, 0.5339, 0.0632], ["O", 0.4098, 0.6096, 0.4283], ["O", 0.0505, 0.0921, 0.7919], ["O", 0.5914, 0.3359, 0.7149], ["O", 0.9162, 0.4697, 0.0316], ["Ga", 0.8795, 0.3266, 0.4333], ["O", 0.9368, 0.4873, 0.4232], ["O", 0.7027, 0.8877, 0.1467], ["Zr", 0.6034, 0.6125, 0.4142], ["O", 0.3975, 0.6328, 0.9994], ["O", 0.2593, 0.8069, 0.3499], ["O", 0.1443, 0.9634, 0.9418], ["O", 0.2756, 0.7916, 0.8154], ["Ga", 0.8356, 0.7049, 0.8452], ["O", 0.5459, 0.483, 0.2972], ["O", 0.932, 0.6772, 0.1735], ["O", 0.793, 0.3318, 0.2887], ["O", 0.084, 0.931, 0.369], ["Zr", 0.4238, 0.9694, 0.5926], ["O", 0.8183, 0.556, 0.679], ["O", 0.5774, 0.2336, 0.2357], ["Zr", 0.3688, 0.4635, 0.3205], ["O", 0.6084, 0.1, 0.7629], ["O", 0.9771, 0.9456, 0.103], ["O", 0.2482, 0.5473, 0.8136], ["O", 0.2525, 0.1407, 0.3954], ["O", 0.22, 0.6835, 0.5911], ["O", 0.7852, 0.0384, 0.9445]]}, "structure_after_r2scan": {"lattice_angstrom": [[11.328, -0.177, 0.003], [-0.177, 11.307, -0.038], [0.003, -0.038, 11.382]], "sites_fractional": [["O", 0.4161, 0.3215, 0.4159], ["O", 0.3708, 0.1761, 0.9781], ["O", 0.1426, 0.735, 0.1033], ["O", 0.2347, 0.9872, 0.1688], ["O", 0.3453, 0.2649, 0.7129], ["Ga", 0.6885, 0.4351, 0.2346], ["O", 0.3798, 0.1701, 0.1949], ["O", 0.7938, 0.8095, 0.7375], ["O", 0.8247, 0.1346, 0.7081], ["Zr", 0.8925, 0.6629, 0.3648], ["O", 0.7597, 0.3695, 0.8323], ["Ga", 0.373, 0.63, 0.6017], ["O", 0.1063, 0.1797, 0.0554], ["O", 0.9998, 0.2166, 0.3864], ["Ga", 0.183, 0.6986, 0.2546], ["O", 0.7497, 0.211, 0.4686], ["Ga", 0.6979, 0.8863, 0.9673], ["Zr", 0.0556, 0.3436, 0.9772], ["Ga", 0.0081, 0.6075, 0.0456], ["Zr", 0.6926, 0.911, 0.3114], ["Ga", 0.9289, 0.4429, 0.6973], ["O", 0.8219, 0.7823, 0.9749], ["O", 0.7423, 0.5775, 0.3026], ["Ga", 0.8633, 0.8189, 0.1332], ["O", 0.4981, 0.1548, 0.5501], ["O", 0.602, 0.0557, 0.3492], ["O", 0.3692, 0.0276, 0.7616], ["O", 0.0268, 0.3722, 0.8053], ["O", 0.5534, 0.8428, 0.9121], ["O", 0.7441, 0.7025, 0.4845], ["O", 0.859, 0.8387, 0.3044], ["Ga", 0.1311, 0.8915, 0.0839], ["O", 0.9523, 0.7715, 0.5136], ["O", 0.8171, 0.0653, 0.2716], ["O", 0.7006, 0.5912, 0.8915], ["O", 0.2352, 0.9539, 0.5853], ["Zr", 0.9795, 0.0619, 0.9587], ["Zr", 0.4318, 0.7236, 0.8656], ["Zr", 0.4492, 0.154, 0.3585], ["O", 0.9096, 0.3188, 0.5976], ["Zr", 0.7458, 0.1866, 0.8621], ["O", 0.1309, 0.4991, 0.0572], ["O", 0.2196, 0.3452, 0.9087], ["O", 0.1332, 0.263, 0.6107], ["O", 0.417, 0.7933, 0.5668], ["Zr", 0.4562, 0.1815, 0.8221], ["O", 0.0734, 0.5198, 0.6439], ["Ga", 0.9873, 0.1759, 0.6589], ["Zr", 0.6469, 0.5047, 0.7367], ["O", 0.59, 0.216, 0.9562], ["O", 0.5921, 0.9414, 0.5976], ["O", 0.3348, 0.4653, 0.6079], ["O", 0.9076, 0.2214, 0.9559], ["Zr", 0.9431, 0.0311, 0.398], ["Ga", 0.2572, 0.1311, 0.0869], ["O", 0.3725, 0.4017, 0.1375], ["Zr", 0.2091, 0.3867, 0.7398], ["Zr", 0.6889, 0.0902, 0.5906], ["Ga", 0.2394, 0.9877, 0.3344], ["O", 0.2885, 0.5889, 0.2219], ["O", 0.9981, 0.654, 0.8821], ["O", 0.0788, 0.8339, 0.7005], ["Zr", 0.1372, 0.6703, 0.7598], ["Zr", 0.4957, 0.2786, 0.0934], ["O", 0.5627, 0.7791, 0.345], ["Zr", 0.4588, 0.3445, 0.5912], ["O", 0.0853, 0.6588, 0.3783], ["O", 0.4955, 0.6257, 0.7274], ["O", 0.1924, 0.4146, 0.4043], ["Zr", 0.1239, 0.8227, 0.5182], ["Ga", 0.4143, 0.7956, 0.4034], ["O", 0.6489, 0.4132, 0.0802], ["O", 0.5944, 0.4837, 0.5572], ["Ga", 0.7607, 0.4601, 0.9707], ["O", 0.7881, 0.9583, 0.4895], ["O", 0.9999, 0.0494, 0.5573], ["O", 0.3958, 0.9763, 0.4035], ["Ga", 0.8111, 0.8194, 0.5833], ["Ga", 0.0958, 0.5229, 0.4798], ["Zr", 0.188, 0.9642, 0.7648], ["Ga", 0.7207, 0.1859, 0.3071], ["Ga", 0.1501, 0.2537, 0.4492], ["Ga", 0.292, 0.525, 0.064], ["O", 0.4137, 0.6107, 0.433], ["O", 0.0551, 0.092, 0.7921], ["O", 0.5462, 0.3563, 0.7502], ["O", 0.9127, 0.4661, 0.0234], ["Ga", 0.8835, 0.3287, 0.4347], ["O", 0.9382, 0.4912, 0.4301], ["O", 0.7022, 0.8823, 0.1372], ["Zr", 0.6057, 0.6091, 0.4198], ["O", 0.3985, 0.6228, 0.9967], ["O", 0.2635, 0.8088, 0.3481], ["O", 0.1474, 0.9643, 0.9427], ["O", 0.2753, 0.7962, 0.8132], ["Ga", 0.836, 0.6913, 0.8354], ["O", 0.5435, 0.4838, 0.2988], ["O", 0.9292, 0.6718, 0.174], ["O", 0.8008, 0.3351, 0.2867], ["O", 0.0872, 0.9331, 0.3679], ["Zr", 0.4247, 0.9769, 0.5955], ["O", 0.8231, 0.5603, 0.7024], ["O", 0.5829, 0.2501, 0.245], ["Zr", 0.3649, 0.4651, 0.3198], ["O", 0.6085, 0.1194, 0.7551], ["O", 0.9766, 0.9388, 0.0983], ["O", 0.2542, 0.5581, 0.8041], ["O", 0.2528, 0.1456, 0.3886], ["O", 0.2121, 0.6786, 0.5811], ["O", 0.7917, 0.0243, 0.9382]]}, "run_times": ["r²SCAN and HSE06 on the channel's crystal in our DFT code (8 atoms): 279 s on 16 vCPUs (AMD EPYC).", "melt, quench and vibrations of the glass with PET-MAD, 6 runs (110 atoms): 1,661 to 1,994 s each on 4 vCPUs (AMD EPYC).", "r²SCAN relaxation of the glass in our DFT code, 6 runs (110 atoms): 145 to 671 s each on 16 vCPUs (AMD EPYC, Intel Xeon).", "levels of the glass in our DFT code, once with HSE06 and twice with dielectric-dependent PBE0, 6 runs (110 atoms): 253 to 833 s each on 16 vCPUs (AMD EPYC, Intel Xeon).", "melt and quench of the insulator on the channel with PET-MAD, 10 runs (254 atoms): 651 to 1,298 s each on 16 vCPUs (AMD EPYC, Intel Xeon).", "r²SCAN relaxation of the stack in our DFT code, 10 runs (254 atoms): 235 to 556 s each on 16 vCPUs (AMD EPYC, Intel Xeon)."]}